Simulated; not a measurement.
{"formula": "Mo(PO4)2", "space_group": "P-3m1", "property": "relaxed structure and formation energy", "method": {"name": "r²SCAN+rVV10", "program": "dft", "known_error": "On layered crystals in our tests, it missed measured formation enthalpies by 0.08 eV per atom and volumes by 1.9% on average. Its competing phases and elements may have used any of our builds. Put on one zero, their energies agreed within 0.13 meV per atom in nine of ten, but about one magnetic run in fifty ended in another state."}, "notes": ["A learned potential took the relaxation's first steps, and DFT finished it. No distortion of lower symmetry was looked for, except any that an order of spins or orbitals brings, so the crystal may be unstable against one.", "The hull is built from a list of measured and predicted phases of these elements, in the same method. Most of those were relaxed by a learned potential and then loosely by DFT, which in a few left the potential's cell as it was.", "In our tests the cohesive energies of 22 transition metals missed by 0.4 eV per atom on average, and a compound carries its elements' errors in proportion.", "A label such as O1 counts that element's sites, in the structure's order.", "The formation energy is relative to bcc Mo, black P (measured enthalpies usually start from red P or else from white P, which lies higher) and O₂ molecules.", "The gap in r²SCAN+rVV10 is typically 20 to 30% too narrow, by our tests."], "structure": {"cell": {"a": 5.134, "c": 5.647}, "sites": [["Mo", "1a", 0, 0, 0], ["P", "2d", "1/3", "2/3", 0.3072], ["O", "2d", "1/3", "2/3", 0.566], ["O", "6i", 0.1736, 0.8264, 0.1912]], "relaxed_in": "r²SCAN+rVV10", "before_relaxation": {"source": "a calculated one from the Alexandria database", "space_group": "P-3m1", "cell": {"a": 5.209, "c": 6.014}, "sites": [["Mo", "1a", 0, 0, 0], ["P", "2d", "1/3", "2/3", 0.2934], ["O", "2d", "1/3", "2/3", 0.5378], ["O", "6i", 0.1746, 0.8254, 0.1829]]}}, "values": {"formation_energy_eV_per_atom": -2.131, "energy_above_hull_meV_per_atom": 85, "cohesive_energy_eV_per_atom": 5.39, "band_gap_eV": 1.39, "gap_is_direct": false, "least_direct_gap_eV": 1.4, "density_g_per_cm3": 3.68, "volume_Å3_per_atom": 11.72, "magnetic_order": "none", "dimensions_of_bonding": 2, "is_polar": false, "nearest_neighbours_Å": {"P–O": 1.46, "Mo–O": 1.88}, "neighbours": {"Mo": "6 O at 1.88 Å [MoO₆ octahedron]", "P": "4 O (1 at 1.46 and 3 at 1.56 Å)", "O1": "1 P at 1.46 Å", "O2": "1 P at 1.56 Å and 1 Mo at 1.88 Å (P–O–Mo 170°)"}, "lowest_mixture_of_other_formulas": [{"formula": "Mo2O3(PO4)2", "space_group": "Pnma", "share_of_atoms": 0.682, "formation_energy_eV_per_atom": -2.215, "structure_is_by_analogy": true}, {"formula": "P2O5", "space_group": "Pnma", "share_of_atoms": 0.318, "formation_energy_eV_per_atom": -2.163, "structure_is_from": "the Materials Project"}], "energy_above_that_mixture_meV_per_atom": 68}, "notes_on_the_results": {"notes": ["Through its 6 O, Mo shares corners with 6 P. Through its 4 O, P shares corners with 3 Mo.", "The strongest bonds, judged by their lengths, form layers, and the shortest contact between those is O–O at 2.91 Å.", "The crystal lies 85 meV per atom above another structure of this formula, one from the Materials Project in space group P2_12_12. That structure has a formation energy of −2.216 eV per atom and 12.4 Å³ per atom, and is listed with 22 atoms in its primitive cell. On its own mesh of k-points, that structure's gap is 4.0 eV in r²SCAN+rVV10.", "No moments survive from a start with parallel spins.", "The band gap is indirect, from a point near k = (0, 0.07, 0.13) to Γ. At their nearest, the two edges' k-points lie 0.18 Å⁻¹ apart. The least direct gap lies at Γ. Here k is in the reciprocal axes of the conventional cell."]}, "run_times": {"relaxation_and_ground_state": ["The learned potential PET-MAD, first guess at the structure, which DFT may not use (11 atoms): 12 s on 4 vCPUs (AMD EPYC).", "r²SCAN+rVV10 single point (11 atoms, 100 k-points, spin-polarised): 11 s on 4 vCPUs (Intel Xeon).", "r²SCAN+rVV10 relaxation (11 atoms, 100 k-points, 9 steps): 19 s on 4 vCPUs (Intel Xeon).", "r²SCAN+rVV10 relaxation (11 atoms, 448 k-points, 2 steps): 7 s on 16 vCPUs (AMD EPYC).", "r²SCAN+rVV10 single point with band energies, 2 runs (11 atoms, 100 k-points): 10 s (bands at 25 k-points) and 13 s (bands at 75 k-points) on 4 vCPUs (Intel Xeon).", "Together these used 6.2 vCPU-minutes."]}}